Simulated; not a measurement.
{"title": "First ligand exchange, on hydroxylated monoclinic ZrO₂(-111), with 2.3 terminal OH, 2.3 bridging OH and 2.3 H₂O per nm²: SiH₂(NEt₂)₂ binds at O–H and loses NEt₂ as HNEt₂", "sort": "first ligand exchange", "process": "Steps of this sort occur in a precursor's half-cycle of atomic layer deposition. These molecules and this surface are one of many combinations that were calculated for comparison, and need not be a working process.", "equation": "O–H* + SiH₂(NEt₂)₂ → O–SiH₂(NEt₂)* + HNEt₂", "notation": "A star marks what is bound to the surface. NEt₂ is diethylamido.", "surface": "hydroxylated monoclinic ZrO₂(-111), with 2.3 terminal OH, 2.3 bridging OH and 2.3 H₂O per nm²", "molecules": ["SiH₂(NEt₂)₂, bis(diethylamino)silane (BDEAS)", "HNEt₂, diethylamine"], "series": [{"series": "on several surfaces: SiH₂(NEt₂)₂ binds at X–H and loses NEt₂ as HNEt₂", "what_changes": "the surface", "here": "hydroxylated monoclinic ZrO₂(-111), with 2.3 terminal OH, 2.3 bridging OH and 2.3 H₂O per nm²"}, {"series": "on hydroxylated monoclinic ZrO₂(-111), with 2.3 terminal OH, 2.3 bridging OH and 2.3 H₂O per nm²: SiH₂L₂ binds at O–H and loses L as HL", "what_changes": "the ligand L", "here": "NEt₂"}], "method": {"slab": "The slab was cut from the bulk crystal, with 3 trilayers, of which the lowest is held. Water was partly split on it, at places that were sought with the learned potential PET-MAD and ranked in r²SCAN+rVV10. Its back has the same ending, which is held too. The cell has r²SCAN+rVV10's own lattice constants. For this record DFT relaxed all but the 54 held atoms of the slab's 144 (Zr₃₆H₂₄O₈₄), in a periodic cell of 11.97 by 12.18 Å at 114° (1.33 nm²) that is 30 Å high.", "dft": "Plane-wave PAW DFT in our DFT code, with a cutoff of 540 eV (around which the plane waves fade out), the Γ point alone, Gaussian smearing of 0.01 eV and a dipole correction. Each gas is one molecule in a box, at the same cutoff. Structures were converged on r²SCAN+rVV10's own forces, to 0.03 eV/Å unless a doubt says otherwise, by our optimiser, in which a learned potential only chooses the next point. Each energy is then a single point with a search for lower electronic states, magnetic ones included. The values in HSE06-D3(BJ), rev-vdW-DF2, RPBE and ωB97M-V are such single points on r²SCAN+rVV10's structures, and not those methods' own minima or saddles. RPBE has no dispersion term, so can put a state that dispersion binds, as it does a large adsorbed molecule, far too high.", "search": "Paths were searched with the potential PET-MAD (PET-MAD-S 1.6, learned from r²SCAN without spin), with D3(BJ) added. From 20 choices of reacting atoms it relaxed 251 poses with the bonds half made, tried to climb from 33 of them to saddles, and drove the bonds from 20 other starts, and found 30 paths, repeats included. The choices were of these sorts: at an OH₂ bonded to one Zr, with that group's own hydrogen; at an OH bonded to one Zr, with that group's own hydrogen; at an OH bonded to two Zr, with that group's own hydrogen; at an OH₂ bonded to one Zr, with the proton of a neighbour, an OH bonded to one Zr; at an OH bonded to two Zr, with the proton of a neighbour, an OH bonded to one Zr; at an OH bonded to one Zr, with the proton of a neighbour, an OH₂ bonded to one Zr; at an OH bonded to one Zr, with the proton of a neighbour, an OH bonded to two Zr. A second learned potential made 188 further searches for saddles and relaxed 200 poses of the adsorbed gas. 7 of the lowest paths were then tried in DFT. The record gives one that runs downhill from the gas if there is one, and otherwise the lowest, preferring those without side reactions. Each saddle has a negative curvature in DFT, and was followed down on both sides. A lower path, or another reaction altogether, may exist. Any barrier between the gas and the path's start wasn't searched for in DFT.", "zero_point_terms": "They are harmonic, from the vibrations of 18 atoms at and around the reacting bonds, with all the others held. Each is for r²SCAN+rVV10's own states, and needn't suit a method whose value is between others. None is given for a value whose free molecule isn't wholly among those atoms.", "warnings": "The optimiser's points go through the program's interface for dynamics, which can warn of a trajectory's energy whenever the search jumps to an unrelated structure. A real change of electronic state at a given structure shows against its single point, and is then listed as a doubt."}, "known_errors": ["This sort of step missed our check against measurements. Against 4 measured apparent activation energies, of silanes with silica's OH and of water with Al–CH₃, with zero-point terms added, r²SCAN+rVV10 was off by 0.27 eV on average (31% of their mean size), and too low in 2. On the same structures the error was 0.26 eV (30%) in HSE06-D3(BJ), 0.28 eV (33%) in rev-vdW-DF2, 0.48 eV (56%) in RPBE. Of 5 differences over 0.3 eV between those cases, r²SCAN+rVV10 had the right sign in 3, and was off by 0.45 eV (55%) on average. One reference was measured in supercritical CO₂, and one is our slope through two measured rates. No barrier of a metal precursor, or on a nitride, was checked. As a rough test of energies, one molecule's ligand exchanges in r²SCAN+rVV10 released this share of a whole cycle's measured heat, which includes the film's condensation: 72% for Al₂O₃.", "In 97 random steps of this kind, searched with one potential, a second search with twice the tries found a path more than 0.1 eV lower, or one with no barrier, in 16, where barriers averaged 0.9 eV. Three slower ones hadn't ended, and neither search can find a mechanism that wasn't among its routes.", "On our structures, mostly of non-metals, VASP's single points repeated 133 of r²SCAN+rVV10's barriers to 0.008 eV on average (1% of their mean size), and 159 reaction energies to 0.012 eV (1%). A finer k-mesh moved such values by under 0.01 eV on average (under 1%), and by 0.17 eV at most.", "Energies are electronic ones, extrapolated to no smearing, with no zero-point, thermal or entropy terms and no spin–orbit coupling. They hold for this slab and coverage, and the slab's size wasn't varied for this case."], "doubts": ["Some of these results are doubtful; see the notes after them."], "reacting_bonds": {"site_and_mechanism": "at an OH bonded to one Zr, with the proton of a neighbour, an OH₂ bonded to one Zr", "bonds_to_form": ["H139–N165", "Si145–O132"], "bonds_to_break": ["O133–H139"], "pairs_that_the_search_drew_together": ["H143–O133"], "bonds_free_to_break_or_stay": ["Si145–N165", "O132–H143"]}, "outcome": "One saddle was found on the path. The path's largest rise is from the adsorbed complex to the path's start.", "values": [{"quantity": "barrier, for a part of the step", "definition": "The energy of the saddle less that of intermediate 1. In RPBE, another of the path's saddles or minima gives a larger value, which is the one given.", "eV": {"r²SCAN+rVV10": 0.27, "HSE06-D3(BJ)": 0.27, "rev-vdW-DF2": 0.2, "RPBE": 0.2, "ωB97M-V": 0.27}, "agreement": "The slab's 4 methods with dispersion span 0.07 eV, or 26% of r²SCAN+rVV10's value.", "zero_point_term_to_add_eV": {"r²SCAN+rVV10": -0.04}}, {"quantity": "saddle's energy from the gas, for a part of the step", "definition": "The energy of the saddle less that of the reactants apart. It's negative where the saddle lies below the gas's level.", "eV": {"r²SCAN+rVV10": -1.24, "HSE06-D3(BJ)": -1.35, "rev-vdW-DF2": -1.02, "RPBE": 0.73, "ωB97M-V": -1.26}, "agreement": "The slab's 4 methods with dispersion agree on the sign, and span 0.33 eV, or 27% of r²SCAN+rVV10's value. RPBE, without dispersion, has the opposite sign to r²SCAN+rVV10."}, {"quantity": "reverse barrier, for a part of the step", "definition": "The energy of the saddle less that of the path's end.", "eV": {"r²SCAN+rVV10": 0.18, "HSE06-D3(BJ)": 0.24, "rev-vdW-DF2": 0.18, "RPBE": 0.63, "ωB97M-V": 0.22}, "agreement": "The slab's 4 methods with dispersion span 0.06 eV, or 33% of r²SCAN+rVV10's value.", "zero_point_term_to_add_eV": {"r²SCAN+rVV10": 0.02}}, {"quantity": "largest rise", "definition": "Each method's own largest rise from one state to a later one, between the reactants and the products, among the states that it calculated. In r²SCAN+rVV10 it's from the adsorbed complex to the path's start.", "eV": {"r²SCAN+rVV10": 0.65, "HSE06-D3(BJ)": 0.64, "rev-vdW-DF2": 0.72, "RPBE": 1.48, "ωB97M-V": 0.63}, "agreement": "The slab's 4 methods with dispersion span 0.09 eV, or 14% of r²SCAN+rVV10's value.", "zero_point_term_to_add_eV": {"r²SCAN+rVV10": 0.03}}, {"quantity": "adsorption energy", "definition": "The energy of the adsorbed complex less that of the reactants apart. It's negative where the gas binds, before it reacts. Only places near the reacting sites were searched.", "eV": {"r²SCAN+rVV10": -1.1, "HSE06-D3(BJ)": -1.24, "rev-vdW-DF2": -0.9, "RPBE": 0.53, "ωB97M-V": -1.14}, "agreement": "The slab's 4 methods with dispersion agree on the sign, and span 0.34 eV, or 31% of r²SCAN+rVV10's value. RPBE, without dispersion, has the opposite sign to r²SCAN+rVV10."}, {"quantity": "reaction energy", "definition": "The energy of the products apart less that of the reactants apart. It's negative where the step releases energy. The surface after was relaxed from this path's end, and may not be in its lowest form.", "eV": {"r²SCAN+rVV10": -0.99, "HSE06-D3(BJ)": -1.1, "rev-vdW-DF2": -0.83, "RPBE": -0.3, "ωB97M-V": -1.01}, "agreement": "The slab's 4 methods with dispersion agree on the sign, and span 0.27 eV, or 27% of r²SCAN+rVV10's value. RPBE, without dispersion, has the same sign as r²SCAN+rVV10."}, {"quantity": "reaction energy to the lowest product found", "definition": "The same equation's energy, to the lowest product of a separate search over sites and conformers, which a learned potential proposed and DFT relaxed. No path to that product was calculated. This case's series take this value. Its route or site, before it relaxed: at an OH bonded to one Zr, with the proton of a neighbour, an OH₂ bonded to one Zr. In it O132 is bonded to Si145 and Zr104; O133 is bonded to H143, H137 and Zr116; H143 is bonded to O133; Si145 is bonded to H146, H147, O132 and N150. It's the lower of the two in r²SCAN+rVV10, but in RPBE the product of the plain reaction energy lies lower.", "eV": {"r²SCAN+rVV10": -1.33, "HSE06-D3(BJ)": -1.45, "rev-vdW-DF2": -1.06, "RPBE": 0.03, "ωB97M-V": -1.42}, "agreement": "The slab's 4 methods with dispersion agree on the sign, and span 0.39 eV, or 29% of r²SCAN+rVV10's value."}, {"quantity": "reaction energy before anything leaves", "definition": "The energy of the path's end less that of the reactants apart.", "eV": {"r²SCAN+rVV10": -1.43, "HSE06-D3(BJ)": -1.59, "rev-vdW-DF2": -1.2, "RPBE": 0.1, "ωB97M-V": -1.48}, "agreement": "The slab's 4 methods with dispersion agree on the sign, and span 0.39 eV, or 27% of r²SCAN+rVV10's value. RPBE, without dispersion, has the opposite sign to r²SCAN+rVV10."}, {"quantity": "desorption energy of what leaves", "definition": "The energy of the products apart less that of the path's end. It includes the surface's relaxation afterwards, and no barrier to it was searched for.", "eV": {"r²SCAN+rVV10": 0.43, "HSE06-D3(BJ)": 0.49, "rev-vdW-DF2": 0.37, "RPBE": -0.4, "ωB97M-V": 0.48}, "agreement": "The slab's 4 methods with dispersion agree on the sign, and span 0.12 eV, or 28% of r²SCAN+rVV10's value. RPBE, without dispersion, has the opposite sign to r²SCAN+rVV10."}], "notes": ["Where two minima follow each other on the path, the saddle between them wasn't located. They can differ in conformation or in bonding.", "No rate is given, since the barrier or the vibrations that were calculated don't support one."], "states": {"about": "All of these are r²SCAN+rVV10's, unless a key names another method. An atom's number is its place in the cell, and a bonded neighbour is any atom within about 1.3 times the sum of the covalent radii, which at a saddle can be a mere contact. Energies count from the surface before the step, with any arriving gas far away. An imaginary wavenumber is from DFT's curvature along a direction that the optimiser's model gave, so its size is a lower limit. Stiff vibrations are the harmonic ones above 1300 cm⁻¹, of the atoms around the reacting bonds alone. A slab's gap and edges are those of the whole thin slab at its k-points, surface states and underside included, so they aren't the material's own. Where a molecule has no bound empty level, its LUMO is a state of its box. The dipole is the whole cell's, and is positive where its positive end is on top.", "in_order": [{"state": "the surface before the step", "is": "a minimum", "lengths_Å": {"O133–H139": 0.97, "H143–O133": 3.3, "O132–H143": 0.96}, "stiff_vibrations_per_cm": [1667, 2947, 3750, 3824], "bonded_neighbours_Å": {"O132": "H143 0.96, Zr104 2.11", "O133": "H139 0.97, H137 1.01, Zr112 2.32", "H139": "O133 0.97", "H143": "O132 0.96"}, "bader_charges_e": {"O132": -1.26, "O133": -1.24, "H139": 0.6, "H143": 0.57}, "gap_eV": {"r²SCAN+rVV10": 4.49, "HSE06-D3(BJ)": 5.59}, "band_edges_from_the_vacuum_eV": {"r²SCAN+rVV10": {"highest_filled": -6.65, "lowest_empty": -2.16}, "HSE06-D3(BJ)": {"highest_filled": -7.36, "lowest_empty": -1.77}}, "dipole_e_Å": 0.0}, {"state": "the arriving gas", "is": "a molecule of SiC₈H₂₂N₂", "lengths_Å": {"Si145–N165": 1.71}, "bonded_neighbours_Å": {"Si145": "H146 1.49, H147 1.49, N150 1.71, N165 1.71", "N165": "C164 1.45, C166 1.46, Si145 1.71"}, "bader_charges_e": {"Si145": 3.02, "N165": -1.55}, "homo_lumo_gap_eV": {"r²SCAN+rVV10": 4.79, "HSE06-D3(BJ)": 5.15}}, {"state": "the adsorbed complex", "is": "a minimum off the path, the lowest that was found with the gas whole, which may lie at another site", "energy_eV": -1.1, "lengths_Å": {"Si145–N165": 1.71, "H146–Zr115": 2.25, "Si145–Zr115": 3.54}, "bonded_neighbours_Å": {"Zr115": "O91 2.02, O110 2.05, O94 2.14, O118 2.19, O125 2.21, O121 2.21, H146 2.25", "Si145": "H147 1.48, H146 1.50, N150 1.70, N165 1.71", "H146": "Si145 1.50, Zr115 2.25", "N165": "C166 1.46, C164 1.46, Si145 1.71"}, "bader_charges_e": {"Zr115": 2.67, "Si145": 3.03, "H146": -0.72, "N165": -1.56, "sum over the atoms from the gas": 0.06}, "gap_eV": {"r²SCAN+rVV10": 3.52, "HSE06-D3(BJ)": 4.54}, "dipole_e_Å": 0.41, "other_bonds_since_the_reactants": "Zr115–H146 formed"}, {"state": "the path's start", "is": "a minimum", "energy_eV": -0.45, "lengths_Å": {"H139–N165": 1.88, "Si145–O132": 1.82, "O133–H139": 1.01, "H143–O133": 2.13, "Si145–N165": 1.81, "O132–H143": 0.97}, "bonded_neighbours_Å": {"O132": "H143 0.97, Si145 1.82, Zr104 2.19", "O133": "H137 0.96, H139 1.01, Zr112 2.35", "H139": "O133 1.01", "H143": "O132 0.97", "Si145": "H147 1.53, H146 1.59, N150 1.74, N165 1.81, O132 1.82", "N165": "C164 1.47, C166 1.47, Si145 1.81"}, "bader_charges_e": {"O132": -1.4, "O133": -1.24, "H139": 0.63, "H143": 0.6, "Si145": 3.08, "N165": -1.44, "sum over the atoms from the gas": 0.09}, "gap_eV": {"r²SCAN+rVV10": 2.6, "HSE06-D3(BJ)": 3.6}, "dipole_e_Å": 0.02}, {"state": "intermediate 1", "is": "a minimum", "energy_eV": -1.52, "lengths_Å": {"H139–N165": 1.03, "Si145–O132": 1.66, "O133–H139": 3.99, "H143–O133": 1.02, "Si145–N165": 1.99, "O132–H143": 1.61}, "bonded_neighbours_Å": {"O132": "Si145 1.66, Zr104 2.09", "O133": "H137 0.96, H143 1.02, Zr112 2.32", "H139": "N165 1.03", "H143": "O133 1.02", "Si145": "H147 1.51, H146 1.62, O132 1.66, N150 1.74, N165 1.99", "N165": "H139 1.03, C164 1.49, C166 1.49, Si145 1.99"}, "bader_charges_e": {"O132": -1.52, "O133": -1.23, "H139": 0.43, "H143": 0.65, "Si145": 3.08, "N165": -1.25}, "gap_eV": {"r²SCAN+rVV10": 3.4, "HSE06-D3(BJ)": 4.42}, "dipole_e_Å": 0.45, "other_bonds_since_the_reactants": "Zr116–H146 formed"}, {"state": "the saddle", "is": "a saddle", "energy_eV": -1.24, "lengths_Å": {"H139–N165": 1.02, "Si145–O132": 1.64, "O133–H139": 3.9, "H143–O133": 1.01, "Si145–N165": 2.43, "O132–H143": 1.65}, "angles_deg": {"O133–H139–N165": 81, "Si145–N165–H139": 103, "N165–Si145–O132": 100, "H143–O132–Si145": 116}, "imaginary_wavenumber_per_cm": 47, "bonded_neighbours_Å": {"O132": "Si145 1.64, Zr104 2.14", "O133": "H137 0.96, H143 1.01, Zr112 2.33", "H139": "N165 1.02", "H143": "O133 1.01", "Si145": "H147 1.49, H146 1.53, O132 1.64, N150 1.82", "N165": "H139 1.02, C166 1.47, C164 1.47"}, "bader_charges_e": {"O132": -1.54, "O133": -1.23, "H139": 0.4, "H143": 0.65, "Si145": 3.01, "N165": -1.1}, "gap_eV": {"r²SCAN+rVV10": 3.55, "HSE06-D3(BJ)": 4.54}, "dipole_e_Å": 0.36}, {"state": "the path's end", "is": "a minimum", "energy_eV": -1.43, "lengths_Å": {"H139–N165": 1.01, "Si145–O132": 1.62, "O133–H139": 5.1, "H143–O133": 1.0, "Si145–N165": 3.69, "O132–H143": 1.69}, "bonded_neighbours_Å": {"O132": "Si145 1.62, Zr104 2.14", "O133": "H137 0.96, H143 1.00, Zr112 2.33", "H139": "N165 1.01", "H143": "O133 1.00", "Si145": "H147 1.48, H146 1.51, O132 1.62, N150 1.75", "N165": "H139 1.01, C164 1.46, C166 1.46"}, "bader_charges_e": {"O132": -1.55, "O133": -1.23, "H139": 0.36, "H143": 0.65, "Si145": 3.05, "N165": -1.05}, "gap_eV": {"r²SCAN+rVV10": 2.98, "HSE06-D3(BJ)": 4.08}, "dipole_e_Å": 0.28}, {"state": "the surface after the step", "is": "a minimum", "lengths_Å": {"Si145–O132": 1.61, "H143–O133": 1.0, "O132–H143": 1.69}, "stiff_vibrations_per_cm": [1641, 2100, 2182, 3076, 3806], "bonded_neighbours_Å": {"O132": "Si145 1.61, Zr104 2.15", "O133": "H137 0.96, H143 1.00, Zr112 2.33", "H143": "O133 1.00", "Si145": "H147 1.49, H146 1.51, O132 1.61, N150 1.74"}, "bader_charges_e": {"O132": -1.55, "O133": -1.22, "H143": 0.65, "Si145": 3.06}, "gap_eV": {"r²SCAN+rVV10": 4.11, "HSE06-D3(BJ)": 5.16}, "band_edges_from_the_vacuum_eV": {"r²SCAN+rVV10": {"highest_filled": -5.77, "lowest_empty": -1.66}, "HSE06-D3(BJ)": {"highest_filled": -6.44, "lowest_empty": -1.27}}, "dipole_e_Å": 0.38, "other_bonds_since_the_reactants": "Zr116–H146 formed"}, {"state": "the leaving gas", "is": "a molecule of C₄H₁₁N", "lengths_Å": {"H139–N165": 1.02}, "bonded_neighbours_Å": {"H139": "N165 1.02", "N165": "H139 1.02, C164 1.45, C166 1.45"}, "bader_charges_e": {"H139": 0.33, "N165": -1.04}, "homo_lumo_gap_eV": {"r²SCAN+rVV10": 5.14, "HSE06-D3(BJ)": 5.57}}]}, "structures": {"about": "Positions in Å of the reacting groups and the atoms that hold them, with the vacuum along +z. The slab is periodic in its plane, so two bonded atoms may be printed a cell apart. The minima and saddles are r²SCAN+rVV10's.", "the path's start": "Zr104 7.71 2.02 14.82; Zr112 4.55 3.32 15.05; O132 7.55 1.82 16.99; O133 5.18 3.32 17.31; H137 4.53 3.33 18.01; H139 5.99 3.81 17.65; H143 6.60 1.74 17.19; Si145 8.29 2.60 18.45; H146 9.29 3.29 17.42; H147 7.26 1.81 19.25; C148 11.71 3.34 19.53; C149 11.02 2.08 19.02; N150 9.62 1.95 19.37; C151 9.40 1.27 20.64; C152 9.44 -0.25 20.54; H153 11.58 3.46 20.61; H154 12.78 3.32 19.31; H155 11.29 4.23 19.04; H156 11.14 2.06 17.94; H157 11.57 1.21 19.41; H158 10.14 1.62 21.37; H159 8.42 1.57 21.04; H160 10.40 -0.60 20.14; H161 8.66 -0.59 19.86; H162 9.29 -0.71 21.51; C163 8.98 5.73 20.04; C164 8.22 5.41 18.75; N165 7.43 4.16 18.80; C166 6.50 4.18 19.94; C167 5.52 5.35 19.90; H168 9.51 4.85 20.41; H169 8.31 6.08 20.83; H170 9.71 6.52 19.85; H171 7.57 6.24 18.50; H172 8.93 5.32 17.93; H173 5.95 3.23 19.93; H174 7.03 4.19 20.90; H175 6.01 6.30 20.11; H176 5.05 5.45 18.91; H177 4.74 5.21 20.65", "the saddle": "Zr104 7.71 2.05 14.92; Zr112 4.54 3.33 15.04; O132 7.66 2.34 17.04; O133 5.14 3.13 17.29; H137 4.63 2.39 17.64; H139 8.29 5.41 17.58; H143 6.10 2.83 17.29; Si145 8.73 2.69 18.23; H146 9.91 3.42 17.59; H147 7.93 2.80 19.47; C148 11.48 2.59 20.17; C149 11.18 1.56 19.10; N150 9.75 1.29 18.81; C151 9.08 0.54 19.90; C152 9.48 -0.92 20.02; H153 10.98 2.37 21.12; H154 12.56 2.61 20.36; H155 11.19 3.59 19.85; H156 11.64 1.86 18.16; H157 11.65 0.61 19.38; H158 9.22 1.05 20.86; H159 8.00 0.59 19.71; H160 10.55 -1.04 20.21; H161 9.24 -1.48 19.12; H162 8.95 -1.37 20.87; C163 9.37 5.32 20.74; C164 9.36 5.69 19.27; N165 8.26 5.05 18.53; C166 6.93 5.29 19.09; C167 6.59 6.73 19.46; H168 9.30 4.24 20.89; H169 8.54 5.78 21.29; H170 10.30 5.66 21.20; H171 9.32 6.78 19.16; H172 10.29 5.38 18.79; H173 6.21 4.94 18.35; H174 6.82 4.65 19.97; H175 7.20 7.11 20.29; H176 6.73 7.41 18.62; H177 5.55 6.79 19.77", "the path's end": "Zr104 7.69 2.03 14.86; Zr112 4.54 3.33 15.04; O132 7.57 2.09 17.00; O133 5.13 3.14 17.29; H137 4.57 2.45 17.66; H139 9.04 6.28 18.21; H143 6.06 2.77 17.28; Si145 8.71 2.57 18.05; H146 9.76 3.45 17.44; H147 8.02 3.34 19.11; C148 10.88 2.86 20.36; C149 10.93 1.69 19.38; N150 9.61 1.28 18.83; C151 8.77 0.52 19.78; C152 9.09 -0.96 19.83; H153 10.24 2.65 21.22; H154 11.89 3.07 20.74; H155 10.51 3.77 19.88; H156 11.57 1.94 18.54; H157 11.37 0.81 19.87; H158 8.86 0.96 20.79; H159 7.72 0.65 19.49; H160 10.13 -1.15 20.08; H161 8.89 -1.44 18.87; H162 8.47 -1.45 20.59; C163 9.62 6.55 21.49; C164 9.64 6.98 20.03; N165 8.87 6.07 19.19; C166 7.43 6.02 19.46; C167 6.71 7.36 19.60; H168 9.96 5.52 21.59; H169 8.62 6.62 21.92; H170 10.27 7.19 22.09; H171 9.30 8.03 19.96; H172 10.67 6.95 19.66; H173 6.98 5.45 18.65; H174 7.28 5.43 20.38; H175 7.03 7.91 20.49; H176 6.87 8.00 18.73; H177 5.63 7.19 19.70"}, "notes_on_the_results": {"doubts": ["O133–H139 parted between the path's start and intermediate 1, where no saddle was located, so the saddles given are those of other parts of the step.", "The path's start lies 0.65 eV above the adsorbed complex. No path up to it was converged, so a higher saddle may lie there. Or a much easier way may start from that complex.", "The barrier counts from intermediate 1, in which a bond has already changed, and which lies 0.42 eV below the whole adsorbed gas."]}, "run_times": ["search for the step's paths with the learned potential PET-MAD and D3(BJ) (177 atoms): 9,682 s on 16 vCPUs (AMD EPYC).", "first guesses at the step's saddles with the learned potential PET-MAD and D3(BJ) (177 atoms): 810 s on 16 vCPUs (AMD EPYC).", "searches for saddles and their ends with a learned potential, and not DFT, 3 runs (177 atoms): 39 to 248 s each on one shared H100.", "turning groups about their bonds, with no energies: 4 s on 4 vCPUs (AMD EPYC).", "relaxations with a learned potential, and not DFT, 2 runs (161 to 177 atoms): 37 to 40 s each on one shared H100.", "checks of the proposed structures with the learned potential PET-MAD and D3(BJ), 2 runs (177 atoms): 93 to 1,699 s each on 8 vCPUs (AMD EPYC, Intel Xeon).", "r²SCAN+rVV10 relaxation in our DFT code, with the learned potential PET-MAD choosing the steps, 10 runs (144 to 177 atoms): 64 to 171 s each on 16 vCPUs (AMD EPYC, Intel Xeon).", "r²SCAN+rVV10 single point in our DFT code, with a search for lower electronic states, 14 runs (144 to 177 atoms): 106 to 361 s each on 16 vCPUs (AMD EPYC, AMD EPYC 9755, Intel Xeon, Intel Xeon 6975P-C).", "r²SCAN+rVV10 relaxation of a molecule in our DFT code, with the learned potential PET-MAD choosing the steps (33 atoms): 34 s on 16 vCPUs (AMD EPYC).", "r²SCAN+rVV10 single point of a molecule in our DFT code, with a search for lower electronic states (33 atoms): 33 s on 16 vCPUs (AMD EPYC).", "r²SCAN+rVV10 search for saddles and their ends in our DFT code, with the learned potential PET-MAD choosing the steps, 3 runs (177 atoms): 1,054 to 5,505 s each on 16 vCPUs (AMD EPYC).", "search for the lowest product with the learned potential PET-MAD and D3(BJ) (177 atoms): 774 s on 16 vCPUs (Intel Xeon).", "r²SCAN+rVV10 relaxation of a molecule in our DFT code, with the learned potential PET-MAD choosing the steps, 2 runs (16 atoms): 27 to 35 s each on 8 vCPUs (AMD EPYC).", "r²SCAN+rVV10 single point of a molecule in our DFT code, with a search for lower electronic states, 2 runs (16 atoms): 33 to 44 s each on 8 vCPUs (AMD EPYC, AMD EPYC 9755).", "rev-vdW-DF2 single point in our DFT code, with a search for lower electronic states, 4 runs (144 to 177 atoms): 57 to 120 s each on 16 vCPUs (AMD EPYC, Intel Xeon, Intel Xeon 6975P-C).", "RPBE single point in our DFT code, with a search for lower electronic states, 4 runs (144 to 177 atoms): 53 to 139 s each on 16 vCPUs (Intel Xeon).", "HSE06-D3(BJ) single point in our DFT code, with a search for lower electronic states, 4 runs (144 to 177 atoms): 19 to 35 s each on one H100.", "ωB97M-V single point in our DFT code, with a search for lower electronic states, 4 runs (144 to 177 atoms): 47 to 59 s each on one H100.", "rev-vdW-DF2 single point of a molecule in our DFT code, with a search for lower electronic states (33 atoms): 24 s on 16 vCPUs (AMD EPYC).", "RPBE single point of a molecule in our DFT code, with a search for lower electronic states (33 atoms): 16 s on 16 vCPUs (AMD EPYC).", "HSE06-D3(BJ) single point of a molecule in our DFT code, with a search for lower electronic states (33 atoms): 10 s on one H200.", "ωB97M-V single point of a molecule in our DFT code, with a search for lower electronic states (33 atoms): 15 s on one H200.", "rev-vdW-DF2 single point of a molecule in our DFT code, with a search for lower electronic states (16 atoms): 24 s on 8 vCPUs (AMD EPYC).", "RPBE single point of a molecule in our DFT code, with a search for lower electronic states (16 atoms): 13 s on 8 vCPUs (AMD EPYC).", "HSE06-D3(BJ) single point of a molecule in our DFT code, with a search for lower electronic states (16 atoms): 30 s on 8 vCPUs (AMD EPYC).", "ωB97M-V single point of a molecule in our DFT code, with a search for lower electronic states (16 atoms): 49 s on 8 vCPUs (AMD EPYC).", "rev-vdW-DF2 single points on 4 structures in our DFT code, with a search for lower electronic states (177 atoms): 578 s on 16 vCPUs (Intel Xeon).", "RPBE single points on 4 structures in our DFT code, with a search for lower electronic states (177 atoms): 249 s on 16 vCPUs (AMD EPYC).", "HSE06-D3(BJ) single points on 4 structures in our DFT code, with a search for lower electronic states (177 atoms): 78 s on one H100.", "ωB97M-V single points on 4 structures in our DFT code, with a search for lower electronic states (177 atoms): 179 s on one H100.", "r²SCAN+rVV10 force constants by finite differences in our DFT code, 8 runs (33 to 177 atoms): 425 to 4,171 s each on 16 vCPUs (AMD EPYC, AMD EPYC 9755, Intel Xeon, Intel Xeon 6975P-C).", "r²SCAN+rVV10 force constants by finite differences in our DFT code (16 atoms): 202 s on 8 vCPUs (AMD EPYC)."]}